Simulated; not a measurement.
{"formula": "Ir3Si4", "space_group": "Pnma", "property": "electric field gradients and quadrupole couplings", "method": {"name": "r²SCAN", "program": "dft", "known_error": "These runs use's own PAW data, which differ from the ground state's."}, "notes": ["The gradients are for atoms at rest. Vzz is the tensor's principal value of largest size. A coupling is the size of eQVzz/h, for the isotope's tabulated quadrupole moment Q (Stone, IAEA, INDC(NDS)-0833, 2021). A site's number counts its element's sites in the structure's order.", "Spin–orbit coupling is left out, which can move the gradients at and beside Ir. In our tests it moved some heavy elements' by next to nothing, and Bi's in Bi₂Se₃ by over half."], "caution": "Some of these results are doubtful; see the notes after them.", "structure": {"cell": {"a": 18.9, "b": 3.7, "c": 5.808}, "sites": [["Ir", "4c", 0.0314, 0.25, 0.1964], ["Ir", "4c", 0.1762, 0.25, 0.0012], ["Ir", "4c", 0.3262, 0.25, 0.1069], ["Si", "4c", 0.1437, 0.25, 0.3885], ["Si", "4c", 0.2699, 0.25, 0.7175], ["Si", "4c", 0.4092, 0.25, 0.4227], ["Si", "4c", 0.4503, 0.25, 0.9737]], "relaxed_in": "r²SCAN", "starting_structure": "a calculated one from the Materials Project"}, "values": {"sites": {"Ir1": {"Vzz_1e21_V_per_m2": -18.0, "asymmetry": 0.28, "Vzz_axis": "along a", "isotope": "191Ir", "quadrupole_coupling_size_MHz": 356, "highest_NQR_line_MHz": 180}, "Ir2": {"Vzz_1e21_V_per_m2": -9.61, "asymmetry": 0.76, "Vzz_axis": "along c", "isotope": "191Ir", "quadrupole_coupling_size_MHz": 190, "highest_NQR_line_MHz": 103}, "Ir3": {"Vzz_1e21_V_per_m2": -14.3, "asymmetry": 0.61, "Vzz_axis": "along c", "isotope": "191Ir", "quadrupole_coupling_size_MHz": 282, "highest_NQR_line_MHz": 150}, "Si1": {"Vzz_1e21_V_per_m2": 5.19, "asymmetry": 0.79}, "Si2": {"Vzz_1e21_V_per_m2": 3.29, "asymmetry": 0.94}, "Si3": {"Vzz_1e21_V_per_m2": -4.94, "asymmetry": 0.8}, "Si4": {"Vzz_1e21_V_per_m2": 1.52, "asymmetry": 0.95}}}, "ground_state": {"method": "r²SCAN", "program": "dft", "energy_above_hull_meV_per_atom": 0, "magnetic_order": "none"}, "notes_on_the_results": {"notes": ["By Löwdin's projections in the DFT code, Ir1's d orbitals hold 8.10 electrons, and dxy + dx²−y² − (dxz + dyz)/2 − dz² is +0.03, with z along the axis of Vzz; Ir2's d orbitals hold 8.13 electrons, and dxy + dx²−y² − (dxz + dyz)/2 − dz² is +0.04, with z along the axis of Vzz; Ir3's d orbitals hold 8.12 electrons, and dxy + dx²−y² − (dxz + dyz)/2 − dz² is −0.04, with z along the axis of Vzz. These counts move charge from anions to cations, so they compare only between sites with like neighbours, and to about 0.03 electron. A positive imbalance makes Vzz more positive, but uneven p orbitals, which aren't counted, often outweigh it.", "The gradient at Ir1, Ir2 and Ir3 is less sure than the known error says.", "At Si1, Si2, Si3 and Si4, a coarser mesh of k-points may change the gradient by up to a quarter, or by 0.04 × 10²¹ V/m² where it is small.", "Where the asymmetry is near 1, Vzz's sign and axis say little."]}, "run_times": {"this_property": ["r²SCAN single point with electric field gradients (28 atoms, 252 k-points): 89 s on 4 vCPUs (Intel Xeon).", "r²SCAN single point with electric field gradients on a coarser k-mesh as a check (28 atoms, 144 k-points): 2.0 min on 4 vCPUs (Intel Xeon).", "r²SCAN single point (28 atoms, 216 k-points): 20 s on 16 vCPUs (AMD EPYC).", "Together these used 19 vCPU-minutes."]}}